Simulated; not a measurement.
{"defect": "a dangling bond on N, backed by two Si", "passivant": "OH", "place": "4.5 Å into the amorphous Si₄O₅N₂ from interface 2, Si(001) under Si₄O₅N₂", "stack": "Si₄O₅N₂ on Si(001)", "series": ["one dangling bond's passivants (at H144, a dangling bond on N, backed by two Si) in a stack of Si₄O₅N₂ on Si(001), by the passivant", "OH on the dangling bonds in a stack of Si₄O₅N₂ on Si(001)"], "model": "The clean cell has 236 atoms and is 11.5 × 11.5 Å in the plane. It repeats 18 Å of Si and 11 Å of amorphous Si₄O₅N₂, with no vacuum. In the plane the Si has r²SCAN's lattice constant (a = 5.444 Å). The film is one small, fully bonded network of about 2.4 g/cm³, which stands in for the glass. The channel's atoms with one, two and three bonds to O or N number 4, 4 and 1 at interface 1, and 4, 5 and 3 at interface 2. The cell is one of 48 networks that were annealed by switching bonds under a model of springs, with six H atoms on chosen sorts of site. The learned potential PET-MAD relaxed the lowest, and r²SCAN chose among eight for a low energy, a clean gap, a small field in the channel and a usual density. The cell was aged until 47 anneals and pushes with PET-MAD proposed nothing that r²SCAN put 0.01 eV lower. r²SCAN then relaxed its atoms and its period. A real interface has many local structures, and this is only one.", "method": "Plane-wave PAW DFT in our DFT code, with waves that fade out about a cutoff of 510 eV and end at 561, the one k-point (¼, ¼, ¼) and 0.01 eV of Gaussian smearing. The meta-GGA r²SCAN and the screened hybrid HSE06 each relaxed all the atoms, at a fixed lattice. The learned potential PET-MAD, which knows no charge, relaxed 11 starts of the bare defect and 48 with the passivant, and proposed their forms. Rough neutral single points, and then the relaxed states' orbitals, suggested which charges could be stable with the Fermi level between about -1.6 and 2.7 eV on HSE06's scale below. No charge past ±4 was tried, nor past ±2 in a cell that differs from the clean one only by an O atom or an added H. r²SCAN relaxed the likeliest forms, and any that were built by rule, with the charge +1, 0 or −1 when bare and 0 with the passivant. In each charge that the passivated one held, it also relaxed any new form among the lowest two that another learned potential found from those forms and 32 or more distortions. For the passivated defect that search had two rounds, whose starts and forms are counted together, repeats included. The second had more and other distortions, and handed up to twice as many forms to r²SCAN. HSE06 relaxed the lowest of them, and further starts. Each charge's lowest state was then solved again with a free spin and a search for lower electronic states. A charge counts only if it stays at the defect, and its periodic images are removed by this study's own solution of Komsa and Pasquarello's model for layered dielectrics. The single points are only of the charges that HSE06 holds. So small a cell can't show a shallow level. A layer's band edges are calculated apart, in the same functional on a k-mesh, and lined up by the potential at its inner atoms. They are the bulk material's, and lack a thin layer's confinement, though a monolayer's are those of the lone sheet. A crystal's have r²SCAN's shift from spin–orbit coupling, which nothing else has, and a glass's lie in the tails of its bands. No energy has vibrations or temperature.", "known_errors": "Against 10 measured activation energies of H₂'s reaction with dangling bonds and of the H's loss, with zero-point terms, HSE06 was 0.35 eV off on average (16% of their size). That missed our marks, but beat predicting no change between like cases. The others' mean misses were: HISS 0.36 eV (17%), r²SCAN 0.39 eV (18%). At the Si and Ge of a channel, its barriers counted from H₂ in the gas were on average 0.33 eV too low (21%), and its energies to free an H atom 0.48 eV too high (18%). Some of the measured barriers count from H₂ dissolved in the oxide, which could move that first error by 0.1 eV (6%) either way. Those are all in Si, SiGe, SiC or SiO₂, and no other material's, passivant's or step's energy was checked. r²SCAN's anharmonic X–H stretches were on average 2.6% from 12 measured ones, some of them on free surfaces. That failed our check, as it did no better between like cases than predicting no change. Against 10 measured levels of dangling bonds at Si and SiC under SiO₂, HSE06 was 0.58 eV off on average (28% of the gap). That failed our check, as it did no better between like cases than predicting no change. On Si its +1/0 levels were on average 0.31 eV too low (28%), and its 0/−1 levels 0.13 eV too high (12%). On SiC those of a C adatom over a second-layer C, which may not be the measured centre, were 2.01 eV too high (62%). Against 46 measured levels of main-group defects in bulk crystals, placed in the middle of such stacks' channels, HSE06 gave a value for 43, and was 0.13 eV off on average (7% of the gap). That missed our marks, but beat predicting no change between like cases. Against 24 measured levels of transition metals placed likewise, HSE06 was 0.18 eV off on average (13% of the gap). That passed our check. Against 9 measured levels in insulators, which are less surely assigned, HSE06 gave a value for 7, and was 0.54 eV off on average (8% of the insulator's calculated gap), mostly too low. That missed our marks, but beat predicting no change between like cases. Against 36 measured valence offsets at insulators, HSE06 was 0.73 eV off on average (36% of their size), mostly too low. That missed our marks, but beat predicting no change between like cases. HSE06's isotropic hyperfine couplings were a median of 22% from 9 measured ones. That missed our marks, but beat predicting no change between like cases. A 4×4 k-mesh moved r²SCAN's formation energies of seven defects by up to 0.03 eV (about 1%) in a stack on Si that is 12 Å wide, and a Si vacancy's by 0.18 eV (about 5%) in one of 11 Å. The search for forms had one round unless the method says two, and it can miss a lower one, above all in a glass. After one round, a harder search put some charge over 0.1 eV lower in r²SCAN in 18 of 70 random defects, by 0.55 eV on average (19% of those formation energies) and up to 1.3. After two, a third round did so in 8 of 50 others, by 0.47 eV on average (23% of those formation energies) and up to 1.0. A state with fewer than two unpaired electrons had our DFT code's light search for lower electronic states, and its standard one lowered none of 180 such states. In 139 defects, VASP's r²SCAN levels on the same structures differed by 0.02 eV on average (0.8% of the first layer's HSE06 gap). In 73 cases drawn at random, a wider search from another seed found a passivated form over 0.1 eV lower in r²SCAN for 21, by up to 3.44 eV (74% of its binding energy). In 69 cases, VASP's r²SCAN binding energy on the same structures differed by 0.03 eV on average (0.5%).", "notes": ["The stack was built round an H atom at this site, so a larger passivant may have less room than one that was there as the insulator grew.", "In each charge the search preferred forms in which the passivant stays as a cap on that atom. One with other bonds can be lower.", "Bare: The defect may have further levels in its own layer's wider gap, since a charge whose orbital lies in the bands of Si can't be kept on it here.", "Bare: At a level outside the gap of Si, one of the two charges would in time give its carrier to those bands. It stays at the defect here, since this thin cell's gap is wider or its own atoms hold it.", "With the passivant: No other charge was run, as no form had an orbital at the defect that could take one in that range. This cell can't show a shallow level.", "With the passivant: The defect may have further levels in its own layer's wider gap, since a charge whose orbital lies in the bands of Si can't be kept on it here."], "conventions": "Edges, levels and orbitals count from each functional's own valence edge of Si, where that layer comes nearest to the bare defect. A built-in field makes that edge vary with depth, which moves any energy that changes the charge. A binding energy is what it takes to remove the passivant, and a reaction energy is negative where passivation gives energy off. An energy at an edge or at mid-gap has the Fermi level there in Si, and each defect in its lowest held charge. Atoms keep their numbers in the clean stack, added ones follow those, and z runs across the layers. Each near atom is at its periodic image nearest the defect, so a bond may cross the cell's edge. An IAO charge is an atom's charge in our DFT code's intrinsic atomic orbitals.", "band_edges_eV": {"HSE06": {"Si": {"valence": 0.0, "conduction": 1.13}, "amorphous Si₄O₅N₂": {"valence": -2.35, "conduction": 3.65}}, "HISS": {"Si": {"valence": 0.0, "conduction": 1.41}, "amorphous Si₄O₅N₂": {"valence": -2.69, "conduction": 4.18}}, "TASK": {"Si": {"valence": 0.0, "conduction": 1.0}, "amorphous Si₄O₅N₂": {"valence": -2.26, "conduction": 4.36}}, "r²SCAN": {"Si": {"valence": 0.0, "conduction": 0.76}, "amorphous Si₄O₅N₂": {"valence": -1.95, "conduction": 3.08}}, "G₀W₀ from HSE06, in the bulk crystal, on HSE06's scale, with no like correction to the defect's levels": {"known_error": "G₀W₀'s edges aren't shown to be better than the hybrids'. It has no vertex terms or vibrations, its gap of Si is 1.41 eV, or 26% over the 1.12 measured at room temperature, and a start from r²SCAN made seven crystals' gaps 6 to 15% narrower.", "Si": {"valence": -0.55, "conduction": 0.86}}}, "binding_energy_eV": {"against a free OH radical": {"with both in charge 0": {"HSE06": 2.83, "HISS": 2.76}, "at the valence edge": {"HSE06": 2.48, "HISS": 2.71, "r²SCAN": 2.17}, "at mid-gap": {"HSE06": 1.92, "HISS": 2.0, "r²SCAN": 1.79}, "at the conduction edge": {"HSE06": 1.36, "HISS": 1.3, "r²SCAN": 1.42}}}, "reaction_energy_at_mid-gap_eV": {"exchanging atoms with O₂ molecules and H₂ molecules": {"HSE06": -1.53, "HISS": -1.77, "r²SCAN": -1.34}, "from H₂O, giving off 1/2 H₂": {"HSE06": 1.08, "HISS": 0.98, "r²SCAN": 1.14}}, "effect on the gap of Si": {"bare, it has the charge −1 across the gap, as a fixed charge or an ionised acceptor; with the passivant, it is neutral across the gap": ["HSE06", "HISS", "r²SCAN"]}, "lowest_held_charges_as_the_Fermi_level_rises_through_that_gap": {"bare": {"HSE06": ["−1"], "HISS": ["−1"], "TASK": ["−1"], "r²SCAN": ["−1"]}, "passivated": {"HSE06": ["0"], "HISS": ["0"], "r²SCAN": ["0"]}}, "charge_transition_levels_eV": {"bare": {"0/−1": {"HSE06": -0.35, "HISS": -0.05, "TASK": -0.77}}, "passivated": "No deep level was found."}, "agreement_of_the_functionals": {"spread_of_the_binding_energy_at_mid-gap": "0.21 eV, or 11% of HSE06's binding energy", "all_give_the_reaction_with_the_elements_one_sign": true, "all_give_one_effect_on_the_gap": true}, "bare_at_mid-gap_in_HSE06": [{"charge": "−1", "net_spin_moment_mu_B": 0, "atoms": [{"atom": "N143", "bonds_angstrom": {"Si173": 1.626, "Si159": 1.638}, "bond_angles_degrees": [125.2], "iao_charge": -1.2, "iao_charge_in_the_clean_stack": -1.07}], "largest_move_of_a_host_atom_angstrom": {"within 5 Å": 0.16, "beyond": 0.04}, "localised_orbitals": [{"eV": -1.07, "spin": "both", "filling": 1.0, "share_on_the_near_atoms": 0.86, "largest_shares": {"N143": 0.58, "N133": 0.09}}, {"eV": -0.7, "spin": "both", "filling": 1.0, "share_on_the_near_atoms": 0.34, "largest_shares": {"N143": 0.25}}, {"eV": -0.69, "spin": "both", "filling": 1.0, "share_on_the_near_atoms": 0.6, "largest_shares": {"N143": 0.43}}], "included_correction_for_periodic_images_eV": 0.16}], "passivated_in_HSE06": [{"charge": "0", "net_spin_moment_mu_B": 0, "atoms": [{"atom": "O237", "bonds_angstrom": {"H238": 0.971, "N143": 1.436}, "bond_angles_degrees": [106.9], "iao_charge": -0.47}, {"atom": "H238", "bonds_angstrom": {"O237": 0.971}, "iao_charge": 0.39}, {"atom": "N143", "bonds_angstrom": {"O237": 1.436, "Si173": 1.728, "Si159": 1.742}, "bond_angles_degrees": [107.2, 118.3, 127.2], "iao_charge": -0.68, "iao_charge_in_the_clean_stack": -1.07}], "new_bonds_angstrom": {"N143–O237": 1.44, "O237–H238": 0.97}, "largest_move_of_a_host_atom_angstrom": {"within 5 Å": 0.17, "beyond": 0.04}, "localised_orbitals": [{"eV": -2.39, "spin": "both", "filling": 1.0, "share_on_the_near_atoms": 0.66, "largest_shares": {"N143": 0.37, "O237": 0.09}}], "included_correction_for_periodic_images_eV": 0.0, "near_atoms_angstrom": {"O237": [0.18, -0.24, -0.39], "H238": [0.62, 0.62, -0.24], "N143": [-0.81, -0.38, 0.64], "Si173": [-2.28, 0.26, 0.02], "Si159": [-0.28, -0.4, 2.29], "O194": [1.57, 2.08, 0.66], "O208": [0.25, 1.1, 2.59], "N135": [-2.45, -0.07, -1.66], "Si176": [-1.16, -0.27, -2.83], "O204": [-2.5, 1.86, 0.3], "O228": [0.84, -1.49, 2.71], "Si166": [0.56, 2.53, 1.89], "O206": [-0.26, 1.14, -3.01], "O191": [-0.32, -1.7, -2.77], "O217": [2.98, 0.06, 1.69], "Si170": [3.08, 1.54, 1.02], "O235": [-3.53, -0.41, 0.8], "N133": [-1.65, -0.73, 3.26], "O214": [-2.27, 1.9, 2.95], "O190": [3.98, 1.47, -0.32], "O210": [-2.15, -3.23, 2.28]}}], "hydrogen's_vibrations_in_r²SCAN": {"charge": "0", "stretches_with_only_that_bond's_atoms_moving_per_cm": [{"bond": "O237–H238", "length_angstrom": 0.976, "with_H": {"harmonic": 3548, "anharmonic_fundamental": 3329}, "with_D": {"harmonic": 2583, "anharmonic_fundamental": 2467}}]}, "higher_forms_with_the_passivant": {"charge 0": {"r²SCAN": [{"eV_higher": 0.19, "net_spin_moment_mu_B": 0, "new_bonds_angstrom": {"N143–O237": 1.47, "O237–H238": 0.97}}, {"eV_higher": 0.28, "net_spin_moment_mu_B": 0, "new_bonds_angstrom": {"N143–O237": 1.46, "O237–H238": 0.97}}]}}, "run_times": ["r²SCAN relaxation in our DFT code, 6 runs (235 to 236 atoms): 59 to 262 s each on 16 vCPUs (AMD EPYC).", "search of the defect's forms with the learned potential PET-MAD, 3 runs (235 to 237 atoms): 127 to 398 s each on 16 vCPUs (Intel Xeon).", "r²SCAN single point with a search for lower states in our DFT code, 2 runs (235 to 236 atoms): 88 to 93 s each on 16 vCPUs (AMD EPYC).", "r²SCAN rough single points on the proposed forms in our DFT code, 3 runs (235 to 237 atoms): 45 to 121 s each on 16 vCPUs (AMD EPYC, Intel Xeon).", "HSE06 relaxation in our DFT code, 2 runs (235 to 236 atoms): 182 to 245 s each on 16 vCPUs (AMD EPYC).", "HSE06 single point with a search for lower states in our DFT code, 3 runs (235 to 236 atoms): 29 to 37 s each on one H200.", "HSE06 relaxation in our DFT code, 2 runs (235 atoms): 26 to 32 s each on one H200.", "HISS single point with a search for lower states in our DFT code, 3 runs (235 to 236 atoms): 45 to 62 s each on one H200.", "TASK single point with a search for lower states in our DFT code, 3 runs (235 to 236 atoms): 90 to 599 s each on 16 vCPUs (AMD EPYC).", "r²SCAN relaxation in our DFT code, 7 runs (237 atoms): 10 to 18 s each on one H100.", "relaxations with a learned potential, and not DFT, 2 runs (237 atoms): 6 to 10 s each on one shared H100.", "r²SCAN single point with a search for lower states in our DFT code (237 atoms): 10 s on one H100.", "HSE06 relaxation in our DFT code (237 atoms): 15 s on one H100.", "HSE06 single point with a search for lower states in our DFT code (237 atoms): 33 s on one H100.", "HISS single point with a search for lower states in our DFT code (237 atoms): 52 s on one H100.", "r²SCAN displacements of hydrogen in our DFT code (237 atoms): 341 s on 16 vCPUs (AMD EPYC 9755)."]}